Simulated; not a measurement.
{"formula": "Mg2TaNb2O8", "space_group": "P-1", "property": "band gap under pressure", "method": {"name": "r²SCAN, from cells of slightly less and more volume with the shape and atoms relaxed, at 0 K", "program": "dft", "known_error": "In our tests of r²SCAN on nine mostly stiff crystals without moments, the gap's dE/d ln V was on average 1.0 eV from the measured one and its dE/dP 7 meV per GPa, though a soft crystal's error per GPa can be many times that."}, "notes": ["The slopes leave out spin–orbit coupling, which can change them."], "caution": "Some of these results are doubtful; see the notes after them.", "structure": {"cell": {"a": 5.169, "b": 5.91, "c": 9.872, "alpha": 103.9, "beta": 93.61, "gamma": 91.63}, "sites": [["Mg", "2i", 0.2332, 0.0833, 0.4485], ["Mg", "2i", 0.2531, 0.6398, 0.5388], ["Ta", "2i", 0.2449, 0.8447, 0.0087], ["Nb", "2i", 0.2833, 0.253, 0.7531], ["Nb", "2i", 0.2821, 0.4931, 0.2322], ["O", "2i", 0.0609, 0.7017, 0.1358], ["O", "2i", 0.067, 0.4185, 0.632], ["O", "2i", 0.0958, 0.173, 0.1027], ["O", "2i", 0.1348, 0.9557, 0.617], ["O", "2i", 0.3779, 0.3447, 0.3807], ["O", "2i", 0.3918, 0.5875, 0.8864], ["O", "2i", 0.4106, 0.0489, 0.8854], ["O", "2i", 0.4287, 0.7971, 0.3814]], "relaxed_in": "r²SCAN", "starting_structure": "a calculated one from the Alexandria database"}, "values": {"gap_slope_with_pressure_meV_per_GPa": null, "gap_slope_with_log_volume_eV": null, "least_direct_gap_slope_with_log_volume_eV": null, "hydrostatic_bulk_modulus_GPa": 173}, "ground_state": {"method": "r²SCAN", "program": "dft", "energy_above_hull_meV_per_atom": 109, "band_gap_eV": 0.21, "band_gap_with_spin_orbit_eV": 0.21, "magnetic_order": "none"}, "notes_on_the_results": {"notes": ["With 1% less and more volume (steps of 0.01 in ln V), and the shape and atoms relaxed, the pressure changes by +1.77 and −1.69 GPa, which is a bulk modulus of 173 GPa. Each 1% of volume changes a by 0.27%, b by 0.28% and c by 0.40%, and the angles too.", "The r²SCAN gap changes by −14 meV when squeezed and by +8 meV when stretched. Those make no single slope. The squeezed side alone gives a dE/d ln V of 1.43 eV and the stretched side 0.81, and neither counts as a result.", "The least direct gap changes by −45 meV when squeezed and by +40 meV when stretched. Those make no single slope. The squeezed side alone gives a dE/d ln V of 4.54 eV and the stretched side 4.02, and neither counts as a result.", "The remaining notes are on the crystal's structure and ground state.", "In r²SCAN, a gap as narrow as this crystal's is often half the real one, or less."]}, "run_times": {"this_property": ["r²SCAN relaxation in a fixed cell, 9 runs (26 atoms, 144 k-points): from 39 s (7 steps) to 2.7 min (4 steps) on 16 vCPUs, summing to 13 min.", "r²SCAN single point with band energies, 3 runs (26 atoms, 90 k-points, bands at 269 k-points): 22 to 36 s each on 16 vCPUs (Intel Xeon), summing to 91 s.", "Together these used 3.8 vCPU-hours."]}}